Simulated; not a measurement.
{"material": "Pt₂Si on GaN(0001)", "family": "contacts to nitride semiconductors", "design": {"semiconductor": "GaN", "face": "(0001)", "contact": "Pt2Si"}, "name": "Pt₂Si on GaN(0001)", "semiconductor": "GaN", "semiconductor_face": "(0001)", "contact": "Pt2Si", "contact_structure": "ThH₂ type", "contact_space_group": "I4/mmm", "spin": "none, so any magnetic order is left out", "terminating_element": null, "segregated_element": null, "method": "Periodic cells of alternating semiconductor and contact, each with two interfaces and its own orientation of the contact, which takes the strain. The learned potential PET-MAD chose each cell's endings and arrangement. Our DFT code then relaxed all but the semiconductor's middle in r²SCAN (PAW, 480 eV). A barrier joins r²SCAN's Fermi level to the bulk's HSE06 band edges through the electrostatic potential in that middle, with spin–orbit coupling in the valence edge. It is the named face's, and the interface energy is the mean of that face's and the opposite one's. The interface energy is against the bulk semiconductor and the strained contact, whose strain energy is the learned potential's, at the chemical potentials given, and against the pure element for any added atoms. A relaxation has settled once its forces are under 0.12 eV/Å and the next step promises under 0.03 eV, or once they are under 0.35 eV/Å and two steps have gained under 0.03 eV.", "check_against_measurements": {"summary": "This method failed its comparison with measurements on such contacts. Against published electron barriers of 13 contacts on GaN and AlN, it was 1.16 eV off (root mean square), though studies of n-type and p-type layers differ by more than that among themselves. Within one study, the difference between two contacts was 1.00 eV off, which is worse than the 0.42 eV of predicting none. AlGaN₂, BN, most compounds and interface energies are unchecked. That comparison came before the search was made to favour stoichiometric faces, and a rerun of most of its cases was still worse than predicting none. The calculated gaps of GaN and AlN are 3.15 and 5.61 eV, against a measured 3.43 (Liu et al., MRS Proceedings) and 6.02 (Physical Review B 82, 075208, 2010). So these values are this method's, and aren't known to be a real contact's.", "properties": {}}, "notes": ["on this polar face the barrier is rough, as the potential's slope in the semiconductor's middle is followed in a straight line to the face", "every interface is clean and at 0 K; the search lets the outer 3 to 4 Å of each crystal mix, which for a reactive metal can take up most or all of the contact, as that may be only 11 Å thick", "the search is short and can miss the lowest arrangement, and the barriers have no image lowering or band bending", "the k-mesh is shifted to leave out the zone's centre, so states at a band's very edge aren't sampled; a negative barrier means that the Fermi level lies in the band, and its size is rough", "VASP supplied the band edges' small steps from the k-mesh to the true extrema, and the spin–orbit shift", "the search could add or remove outer atoms, so the element that meets the contact needn't be the one that usually ends this face"], "caution": "Some of these results are doubtful; see the notes after them.", "electron_barrier_eV": 0.84, "hole_barrier_eV": 2.32, "hse06_band_gap_eV": 3.15, "interface_energy_J_per_m2": 1.04, "values_are": "means over the cells", "cells_without_a_result": 0, "barrier_standard_error_eV": 0.29, "barrier_standard_error_is": "from these cells' scatter", "chemical_potentials_against_the_elements_eV": {"Ga": -0.65, "N": -0.65, "Pt": -0.58, "Si": -1.16}, "cells": [{"contact_face": "(001)", "contact_strains_percent": [-1.0, -4.7], "area_angstrom2": 44.0, "formula": "Ga42N40Pt30Si14", "electron_barrier_eV": 0.54, "hole_barrier_eV": 2.61, "interface_energy_J_per_m2": 0.89, "rough_electron_barrier_at_the_opposite_face_eV": 0.77, "k_mesh": [6, 4, 1], "largest_force_eV_per_angstrom": 0.105, "relaxation_settled": true, "thickest_mixed_layer_angstrom": 0.2, "contact_atoms": 44, "contact_atoms_over_3.6_angstrom_from_the_semiconductors": 29, "structure_from_the_learned_potential": {"lattice_angstrom": [[0.0, 5.523, 0.0], [-7.971, -2.761, 0.0], [-3.185, -1.616, 36.945]], "species": ["Pt", "Pt", "Pt", "Pt", "Pt", "Pt", "Si", "Si", "Si", "Pt", "Pt", "Pt", "Pt", "Pt", "Pt", "Ga", "Ga", "Ga", "Ga", "N", "N", "N", "N", "N", "Ga", "Ga", "Ga", "Ga", "Ga", "N", "N", "N", "N", "N", "Ga", "Ga", "Ga", "Ga", "Ga", "N", "N", "N", "N", "N", "Ga", "Ga", "Ga", "Ga", "Ga", "N", "N", "N", "N", "N", "Ga", "Ga", "Ga", "Ga", "Ga", "N", "N", "N", "N", "N", "Ga", "Ga", "Ga", "Ga", "Ga", "N", "N", "N", "N", "N", "Ga", "Ga", "Ga", "Ga", "Ga", "N", "N", "N", "N", "N", "Ga", "Ga", "Ga", "Ga", "Ga", "N", "N", "N", "N", "N", "Si", "Si", "Ga", "Ga", "Ga", "Pt", "Pt", "Pt", "Pt", "Pt", "Pt", "Si", "Si", "Si", "Pt", "Pt", "Pt", "Pt", "Pt", "Pt", "Si", "Si", "Si", "Pt", "Pt", "Pt", "Pt", "Pt", "Pt", "Si", "Si", "Si"], "cartesian_positions_angstrom": [[-0.798, 0.431, -14.767], [-0.798, 3.193, -14.768], [-3.464, 0.422, -14.734], [-3.464, 3.2, -14.736], [-6.103, 3.2, -14.735], [-6.103, 0.422, -14.732], [-7.377, 1.813, -13.242], [-2.187, 1.813, -13.243], [-4.78, -0.955, -13.165], [-0.8, 3.202, -11.839], [-0.794, 0.442, -11.839], [-6.122, 0.434, -11.562], [-6.122, 3.173, -11.555], [-3.442, 3.174, -11.554], [-3.443, 0.436, -11.559], [-7.749, -0.93, -10.068], [-1.814, 4.593, -10.067], [-4.784, 1.773, -9.749], [-4.782, -0.985, -9.887], [-7.953, -0.916, -8.157], [-1.607, 4.606, -8.156], [-6.234, 1.842, -8.132], [-4.78, -0.924, -7.991], [-3.326, 1.842, -8.129], [-7.899, 2.726, -7.572], [-1.66, 2.726, -7.571], [-3.178, 0.045, -7.437], [-6.382, 0.045, -7.438], [-4.779, 2.788, -7.272], [-6.387, 0.004, -5.502], [-3.176, 0.003, -5.501], [-4.782, 2.775, -5.391], [0.007, -0.011, -5.587], [-1.598, 2.75, -5.586], [-0.012, 1.826, -4.89], [-4.781, -0.89, -4.838], [-6.398, 1.842, -4.848], [-1.579, 4.587, -4.889], [-3.164, 1.842, -4.849], [0.0, 1.841, -2.917], [-4.783, -0.92, -2.917], [-6.377, 1.841, -2.917], [-1.594, 4.602, -2.917], [-3.188, 1.841, -2.917], [-6.377, 0.0, -2.277], [-3.188, 0.0, -2.277], [-4.783, 2.761, -2.277], [0.0, 0.0, -2.277], [-1.594, 2.761, -2.277], [-6.377, 0.0, -0.32], [-3.188, 0.0, -0.32], [-4.783, 2.761, -0.32], [0.0, 0.0, -0.32], [-1.594, 2.761, -0.32], [0.0, 1.841, 0.32], [-4.783, -0.92, 0.32], [-6.377, 1.841, 0.32], [-1.594, 4.602, 0.32], [-3.188, 1.841, 0.32], [0.0, 1.841, 2.277], [-4.783, -0.92, 2.277], [-6.377, 1.841, 2.277], [-1.594, 4.602, 2.277], [-3.188, 1.841, 2.277], [-6.377, 0.0, 2.917], [-3.188, 0.0, 2.917], [-4.783, 2.761, 2.917], [0.0, 0.0, 2.917], [-1.594, 2.761, 2.917], [-6.376, -0.006, 4.882], [-3.193, 0.002, 4.88], [-4.78, 2.764, 4.88], [-0.001, 0.004, 4.874], [-1.597, 2.755, 4.882], [-0.001, 1.841, 5.507], [-4.78, -0.921, 5.514], [-6.377, 1.841, 5.484], [-1.596, 4.602, 5.484], [-3.193, 1.84, 5.514], [-6.384, 1.842, 7.436], [-1.592, 4.603, 7.436], [-4.776, -0.922, 7.495], [-0.002, 1.839, 7.492], [-3.199, 1.839, 7.495], [-0.003, 5.509, 8.054], [-6.373, 0.015, 8.076], [-1.602, 2.776, 8.076], [-4.808, 2.752, 8.099], [-3.168, -0.009, 8.099], [-6.365, 0.127, 10.041], [-1.611, 2.888, 10.042], [-7.974, 2.625, 10.053], [-4.958, 2.691, 10.066], [-3.019, -0.071, 10.066], [-6.417, 1.816, 10.675], [-1.56, 4.578, 10.674], [-3.174, 1.829, 10.812], [-4.804, -0.933, 10.814], [-7.973, -0.908, 10.818], [-6.63, -1.142, 12.989], [-1.339, 1.618, 12.991], [-1.332, 4.396, 13.012], [-6.638, 1.635, 13.012], [-3.978, -1.203, 13.124], [-3.99, 1.56, 13.127], [-7.97, 0.152, 14.503], [-5.328, 2.996, 14.555], [-2.642, 0.234, 14.556], [-6.643, -1.179, 16.082], [-3.993, 1.587, 16.098], [-1.324, 4.333, 16.016], [-6.648, 1.573, 16.017], [-3.979, -1.174, 16.098], [-1.328, 1.58, 16.083], [-2.65, 2.965, 17.608], [-7.969, -2.572, 17.586], [-5.316, 0.204, 17.608], [-1.324, 1.578, 19.133], [-6.643, 1.578, 19.111], [-3.984, -1.18, 19.145], [-1.324, 4.34, 19.112], [-6.644, -1.184, 19.133], [-3.983, 1.58, 19.145], [-5.326, 2.958, 20.661], [-2.638, 0.197, 20.662], [-7.968, 0.202, 20.665]]}, "structure_relaxed_in_r2scan": {"lattice_angstrom": [[0.0, 5.523, 0.0], [-7.971, -2.761, 0.0], [-3.186, -1.596, 36.889]], "species": ["Pt", "Pt", "Pt", "Pt", "Pt", "Pt", "Si", "Si", "Si", "Pt", "Pt", "Pt", "Pt", "Pt", "Pt", "Ga", "Ga", "Ga", "Ga", "N", "N", "N", "N", "N", "Ga", "Ga", "Ga", "Ga", "Ga", "N", "N", "N", "N", "N", "Ga", "Ga", "Ga", "Ga", "Ga", "N", "N", "N", "N", "N", "Ga", "Ga", "Ga", "Ga", "Ga", "N", "N", "N", "N", "N", "Ga", "Ga", "Ga", "Ga", "Ga", "N", "N", "N", "N", "N", "Ga", "Ga", "Ga", "Ga", "Ga", "N", "N", "N", "N", "N", "Ga", "Ga", "Ga", "Ga", "Ga", "N", "N", "N", "N", "N", "Ga", "Ga", "Ga", "Ga", "Ga", "N", "N", "N", "N", "N", "Si", "Si", "Ga", "Ga", "Ga", "Pt", "Pt", "Pt", "Pt", "Pt", "Pt", "Si", "Si", "Si", "Pt", "Pt", "Pt", "Pt", "Pt", "Pt", "Si", "Si", "Si", "Pt", "Pt", "Pt", "Pt", "Pt", "Pt", "Si", "Si", "Si"], "cartesian_positions_angstrom": [[-0.797, 0.426, -14.744], [-0.795, 3.184, -14.752], [-3.464, 0.423, -14.681], [-3.463, 3.203, -14.683], [-6.101, 3.197, -14.685], [-6.098, 0.415, -14.673], [-7.387, 1.811, -13.208], [-2.181, 1.815, -13.207], [-4.779, -0.964, -13.122], [-0.8, 3.205, -11.834], [-0.791, 0.446, -11.829], [-6.122, 0.432, -11.555], [-6.125, 3.17, -11.544], [-3.439, 3.167, -11.544], [-3.438, 0.43, -11.549], [-7.75, -0.918, -10.07], [-1.813, 4.591, -10.073], [-4.779, 1.776, -9.763], [-4.786, -0.986, -9.896], [-7.956, -0.914, -8.156], [-1.609, 4.608, -8.159], [-6.24, 1.842, -8.119], [-4.783, -0.923, -7.993], [-3.326, 1.842, -8.118], [-7.902, 2.727, -7.581], [-1.663, 2.726, -7.581], [-3.182, 0.044, -7.444], [-6.383, 0.045, -7.442], [-4.783, 2.79, -7.279], [-6.387, 0.002, -5.496], [-3.178, 0.002, -5.497], [-4.783, 2.775, -5.389], [0.005, -0.01, -5.581], [-1.6, 2.752, -5.581], [-0.014, 1.827, -4.897], [-4.782, -0.892, -4.844], [-6.399, 1.842, -4.856], [-1.581, 4.588, -4.897], [-3.166, 1.842, -4.857], [0.0, 1.841, -2.917], [-4.783, -0.92, -2.917], [-6.377, 1.841, -2.917], [-1.594, 4.602, -2.917], [-3.188, 1.841, -2.917], [-6.377, 0.0, -2.277], [-3.188, 0.0, -2.277], [-4.783, 2.761, -2.277], [0.0, 0.0, -2.277], [-1.594, 2.761, -2.277], [-6.377, 0.0, -0.32], [-3.188, 0.0, -0.32], [-4.783, 2.761, -0.32], [0.0, 0.0, -0.32], [-1.594, 2.761, -0.32], [0.0, 1.841, 0.32], [-4.783, -0.92, 0.32], [-6.377, 1.841, 0.32], [-1.594, 4.602, 0.32], [-3.188, 1.841, 0.32], [0.0, 1.841, 2.277], [-4.783, -0.92, 2.277], [-6.377, 1.841, 2.277], [-1.594, 4.602, 2.277], [-3.188, 1.841, 2.277], [-6.377, 0.0, 2.917], [-3.188, 0.0, 2.917], [-4.783, 2.761, 2.917], [0.0, 0.0, 2.917], [-1.594, 2.761, 2.917], [-6.376, -0.009, 4.876], [-3.194, -0.001, 4.875], [-4.779, 2.761, 4.874], [-0.001, -0.0, 4.866], [-1.597, 2.752, 4.876], [-0.001, 1.836, 5.512], [-4.781, -0.926, 5.521], [-6.377, 1.838, 5.487], [-1.597, 4.599, 5.487], [-3.194, 1.836, 5.521], [-6.384, 1.835, 7.428], [-1.591, 4.596, 7.428], [-4.776, -0.928, 7.492], [-0.002, 1.83, 7.484], [-3.201, 1.833, 7.491], [-0.002, 5.498, 8.065], [-6.375, 0.009, 8.09], [-1.602, 2.769, 8.089], [-4.812, 2.745, 8.116], [-3.165, -0.016, 8.114], [-6.372, 0.124, 10.043], [-1.61, 2.882, 10.041], [-7.976, 2.614, 10.047], [-4.968, 2.689, 10.072], [-3.012, -0.075, 10.069], [-6.418, 1.808, 10.698], [-1.563, 4.566, 10.695], [-3.162, 1.827, 10.85], [-4.819, -0.929, 10.846], [-7.98, -0.941, 10.837], [-6.621, -1.129, 12.991], [-1.322, 1.609, 13.008], [-1.336, 4.387, 13.016], [-6.631, 1.65, 13.026], [-3.981, -1.175, 13.14], [-3.974, 1.586, 13.147], [-7.964, 0.163, 14.496], [-5.311, 3.014, 14.557], [-2.642, 0.247, 14.558], [-6.635, -1.166, 16.074], [-3.988, 1.607, 16.115], [-1.318, 4.343, 16.006], [-6.643, 1.586, 16.004], [-3.971, -1.153, 16.116], [-1.322, 1.594, 16.076], [-2.642, 2.976, 17.596], [-7.966, -2.56, 17.569], [-5.322, 0.218, 17.594], [-1.319, 1.589, 19.112], [-6.642, 1.592, 19.087], [-3.983, -1.167, 19.128], [-1.322, 4.353, 19.094], [-6.642, -1.169, 19.123], [-3.98, 1.592, 19.132], [-5.333, 2.967, 20.645], [-2.627, 0.209, 20.645], [-7.97, 0.219, 20.656]]}}, {"contact_face": "(110)", "contact_strains_percent": [7.0, -1.0], "area_angstrom2": 35.2, "formula": "Ga39N36Pt20Si10", "electron_barrier_eV": 1.13, "hole_barrier_eV": 2.02, "interface_energy_J_per_m2": 1.19, "rough_electron_barrier_at_the_opposite_face_eV": 0.2, "k_mesh": [6, 4, 1], "largest_force_eV_per_angstrom": 0.092, "relaxation_settled": true, "thickest_mixed_layer_angstrom": 0.2, "contact_atoms": 30, "contact_atoms_over_3.6_angstrom_from_the_semiconductors": 19, "structure_from_the_learned_potential": {"lattice_angstrom": [[0.0, 5.523, 0.0], [-6.377, 0.0, 0.0], [0.489, -2.303, 38.573]], "species": ["Pt", "Pt", "Pt", "Pt", "Si", "Si", "Pt", "Pt", "Pt", "Pt", "Ga", "Ga", "Ga", "Ga", "N", "N", "N", "N", "Ga", "Ga", "Ga", "Ga", "N", "N", "N", "N", "Ga", "Ga", "Ga", "Ga", "N", "N", "N", "N", "Ga", "Ga", "Ga", "Ga", "N", "N", "N", "N", "Ga", "Ga", "Ga", "Ga", "N", "N", "N", "N", "Ga", "Ga", "Ga", "Ga", "N", "N", "N", "N", "Ga", "Ga", "Ga", "Ga", "N", "N", "N", "N", "Ga", "Ga", "Ga", "Ga", "N", "Ga", "N", "N", "Ga", "N", "Ga", "Ga", "Ga", "N", "N", "N", "N", "Si", "Ga", "Ga", "Si", "Pt", "Pt", "Pt", "Pt", "Si", "Si", "Pt", "Pt", "Pt", "Pt", "Si", "Si", "Pt", "Pt", "Pt", "Pt", "Si", "Si"], "cartesian_positions_angstrom": [[-0.009, 1.369, -17.142], [-3.165, 4.136, -17.13], [-0.015, 4.136, -17.148], [-3.169, 1.369, -17.128], [-4.779, 2.758, -15.875], [-1.589, 5.52, -15.782], [-6.378, 4.105, -14.388], [-3.182, 4.105, -14.376], [-3.178, 1.411, -14.372], [-0.002, 1.41, -14.379], [-1.589, 2.764, -12.855], [-4.779, 2.766, -12.779], [-3.209, 5.516, -12.47], [-6.339, 5.515, -12.476], [-1.589, 2.764, -10.817], [-4.778, 2.765, -10.786], [-3.187, -0.002, -10.61], [-6.37, 5.52, -10.615], [-3.177, 1.879, -10.071], [-0.001, 1.878, -10.072], [-1.589, 4.559, -10.024], [-4.779, 4.564, -10.005], [-3.184, 1.852, -8.132], [0.002, 1.852, -8.133], [-1.591, 4.592, -8.103], [-4.78, 4.594, -8.092], [0.0, 0.007, -7.457], [-3.184, 0.007, -7.457], [-4.78, 2.755, -7.442], [-1.591, 2.758, -7.442], [-3.187, 0.003, -5.521], [-4.782, 2.758, -5.512], [0.001, 0.003, -5.521], [-1.593, 2.759, -5.512], [-4.781, 4.604, -4.863], [0.001, 1.84, -4.857], [-1.593, 4.604, -4.862], [-3.187, 1.84, -4.857], [-4.783, 4.602, -2.917], [0.0, 1.841, -2.917], [-1.594, 4.602, -2.917], [-3.188, 1.841, -2.917], [-3.188, 0.0, -2.277], [-4.783, 2.761, -2.277], [0.0, 0.0, -2.277], [-1.594, 2.761, -2.277], [-3.188, 0.0, -0.32], [-4.783, 2.761, -0.32], [0.0, 0.0, -0.32], [-1.594, 2.761, -0.32], [-4.783, 4.602, 0.32], [0.0, 1.841, 0.32], [-1.594, 4.602, 0.32], [-3.188, 1.841, 0.32], [-4.783, 4.602, 2.277], [0.0, 1.841, 2.277], [-1.594, 4.602, 2.277], [-3.188, 1.841, 2.277], [-3.188, 0.0, 2.917], [-4.783, 2.761, 2.917], [0.0, 0.0, 2.917], [-1.594, 2.761, 2.917], [-3.192, 0.002, 4.881], [-4.777, 2.763, 4.877], [-0.003, -0.005, 4.874], [-1.597, 2.763, 4.874], [-4.786, 4.603, 5.509], [0.002, 1.842, 5.48], [-1.599, 4.602, 5.504], [-3.184, 1.841, 5.512], [-6.37, 1.844, 7.426], [-3.199, -0.012, 8.11], [-1.603, 4.6, 7.471], [-4.8, 4.598, 7.482], [-4.787, 2.749, 8.073], [-3.177, 1.84, 7.491], [-1.566, 2.762, 8.082], [-0.022, 0.022, 8.071], [-3.126, 1.818, 10.739], [-4.871, 2.681, 10.06], [-0.048, 0.147, 10.036], [-1.436, 2.71, 10.052], [-3.219, -0.058, 10.058], [-6.36, 1.835, 10.676], [-4.881, 4.568, 10.701], [-1.59, 4.585, 10.839], [-4.272, 0.375, 12.97], [-6.132, 1.764, 13.068], [-5.982, 4.418, 13.1], [-2.604, 1.873, 13.215], [-2.406, 4.528, 13.235], [-4.28, 3.189, 14.515], [-1.097, 0.428, 14.714], [-2.693, 1.811, 15.993], [-5.873, 4.552, 15.944], [-2.757, 4.555, 15.992], [-5.833, 1.812, 15.907], [-4.296, 0.44, 17.342], [-1.098, 3.195, 17.324], [-2.693, 4.578, 18.716], [-5.881, 1.825, 18.68], [-2.701, 1.82, 18.718], [-5.888, 4.583, 18.693], [-4.289, 3.209, 20.07], [-1.102, 0.448, 20.055]]}, "structure_relaxed_in_r2scan": {"lattice_angstrom": [[0.0, 5.523, 0.0], [-6.377, 0.0, 0.0], [0.477, -2.339, 38.56]], "species": ["Pt", "Pt", "Pt", "Pt", "Si", "Si", "Pt", "Pt", "Pt", "Pt", "Ga", "Ga", "Ga", "Ga", "N", "N", "N", "N", "Ga", "Ga", "Ga", "Ga", "N", "N", "N", "N", "Ga", "Ga", "Ga", "Ga", "N", "N", "N", "N", "Ga", "Ga", "Ga", "Ga", "N", "N", "N", "N", "Ga", "Ga", "Ga", "Ga", "N", "N", "N", "N", "Ga", "Ga", "Ga", "Ga", "N", "N", "N", "N", "Ga", "Ga", "Ga", "Ga", "N", "N", "N", "N", "Ga", "Ga", "Ga", "Ga", "N", "Ga", "N", "N", "Ga", "N", "Ga", "Ga", "Ga", "N", "N", "N", "N", "Si", "Ga", "Ga", "Si", "Pt", "Pt", "Pt", "Pt", "Si", "Si", "Pt", "Pt", "Pt", "Pt", "Si", "Si", "Pt", "Pt", "Pt", "Pt", "Si", "Si"], "cartesian_positions_angstrom": [[-0.019, 1.369, -17.132], [-3.166, 4.143, -17.12], [-0.014, 4.147, -17.129], [-3.172, 1.364, -17.12], [-4.781, 2.757, -15.899], [-1.594, 5.521, -15.752], [-6.384, 4.103, -14.371], [-3.198, 4.108, -14.368], [-3.187, 1.416, -14.364], [0.014, 1.413, -14.373], [-1.593, 2.757, -12.895], [-4.778, 2.766, -12.766], [-3.314, 5.519, -12.474], [-6.249, 5.517, -12.48], [-1.591, 2.762, -10.81], [-4.78, 2.766, -10.748], [-3.188, -0.002, -10.587], [-6.37, 5.519, -10.592], [-3.174, 1.876, -10.082], [-0.008, 1.875, -10.083], [-1.59, 4.559, -10.05], [-4.779, 4.568, -10.002], [-3.184, 1.851, -8.116], [-0.002, 1.851, -8.117], [-1.592, 4.59, -8.099], [-4.781, 4.592, -8.072], [-0.003, 0.004, -7.47], [-3.182, 0.004, -7.47], [-4.781, 2.751, -7.451], [-1.593, 2.758, -7.451], [-3.186, 0.003, -5.516], [-4.782, 2.758, -5.505], [-0.001, 0.003, -5.515], [-1.593, 2.761, -5.505], [-4.782, 4.605, -4.872], [0.0, 1.84, -4.864], [-1.593, 4.605, -4.869], [-3.187, 1.84, -4.864], [-4.783, 4.602, -2.917], [0.0, 1.841, -2.917], [-1.594, 4.602, -2.917], [-3.188, 1.841, -2.917], [-3.188, 0.0, -2.277], [-4.783, 2.761, -2.277], [0.0, 0.0, -2.277], [-1.594, 2.761, -2.277], [-3.188, 0.0, -0.32], [-4.783, 2.761, -0.32], [0.0, 0.0, -0.32], [-1.594, 2.761, -0.32], [-4.783, 4.602, 0.32], [0.0, 1.841, 0.32], [-1.594, 4.602, 0.32], [-3.188, 1.841, 0.32], [-4.783, 4.602, 2.277], [0.0, 1.841, 2.277], [-1.594, 4.602, 2.277], [-3.188, 1.841, 2.277], [-3.188, 0.0, 2.917], [-4.783, 2.761, 2.917], [0.0, 0.0, 2.917], [-1.594, 2.761, 2.917], [-3.186, 0.007, 4.869], [-4.769, 2.769, 4.862], [0.004, 0.002, 4.86], [-1.591, 2.767, 4.859], [-4.78, 4.609, 5.519], [0.009, 1.849, 5.489], [-1.591, 4.607, 5.512], [-3.178, 1.848, 5.523], [-6.358, 1.853, 7.417], [-3.18, -0.003, 8.125], [-1.587, 4.607, 7.457], [-4.788, 4.611, 7.471], [-4.776, 2.759, 8.093], [-3.164, 1.852, 7.479], [-1.55, 2.77, 8.107], [-0.012, 0.033, 8.093], [-3.108, 1.832, 10.774], [-4.86, 2.706, 10.055], [-0.032, 0.172, 10.034], [-1.415, 2.728, 10.057], [-3.189, -0.046, 10.052], [-6.34, 1.854, 10.713], [-4.864, 4.591, 10.709], [-1.569, 4.599, 10.897], [-4.315, 0.308, 12.898], [-6.11, 1.778, 13.109], [-6.059, 4.435, 13.146], [-2.671, 1.805, 13.237], [-2.5, 4.454, 13.277], [-4.351, 3.176, 14.534], [-1.122, 0.398, 14.652], [-2.678, 1.785, 15.988], [-5.951, 4.54, 15.954], [-2.763, 4.526, 16.0], [-5.9, 1.8, 15.928], [-4.323, 0.433, 17.292], [-1.13, 3.161, 17.361], [-2.729, 4.556, 18.71], [-5.905, 1.798, 18.691], [-2.729, 1.784, 18.712], [-5.899, 4.566, 18.685], [-4.308, 3.18, 20.055], [-1.121, 0.41, 20.065]]}}], "notes_on_the_results": {"known_limit": "This design's search didn't favour stoichiometric faces.", "notes": ["the chemical potentials given are in the middle of the range that the two crystals allow; the search could add or remove atoms at those, as if from a reservoir, and the interface energy includes what that gained; had the two crystals been their only source, with pure elements left over, the same cells would give about 1.5 J/m², or less if those elements reacted in turn", "the learned potential has this contact's own cell up to 4% from r²SCAN's, so its choice of cells, and the strain energy that the interface energy rests on, are less sure"]}, "run_times": ["structure search with the learned potential PET-MAD, 3 runs (105 to 169 atoms): 506 to 655 s each on 16 vCPUs (AMD EPYC).", "r²SCAN relaxation in our DFT code, 2 runs (105 to 126 atoms): 79 to 226 s each on 16 vCPUs (AMD EPYC, Intel Xeon).", "r²SCAN single point in our DFT code (126 atoms): 841 s on 16 vCPUs (Intel Xeon).", "r²SCAN single point in our DFT code (105 atoms): 129 s on 16 vCPUs (AMD EPYC)."]}